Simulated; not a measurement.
{"formula": "WO2(SeO3)", "space_group": "Cc", "property": "electronic permittivity and Born charges", "method": {"name": "HSE06 perturbation theory, with the ions held, on the structure from r²SCAN", "program": "dft", "known_error": "In our tests of HSE06 on 19 crystals without moments, the electronic permittivity was typically 2% from the measured one, and at worst 35% too low."}, "notes": ["The indices and the reflectance, at normal incidence, hold well below the gap and above the vibrations, and the polarisability is by Clausius and Mossotti's relation. A single permittivity is a mean over directions, and the single index and the reflectance follow from the mean electronic permittivity. The principal indices are listed lowest first, and the birefringence is their spread.", "Tensors have x along a and y in the plane of a and b, and a Born tensor is that of the atom at its site's listed position, with a row for each direction of the field. An element's sites are numbered in the structure's order.", "The structure's stability wasn't tested in HSE06.", "The values leave out spin–orbit coupling.", "The remaining notes are on the crystal's structure and ground state.", "The gap in r²SCAN is typically 20 to 30% too narrow, by our tests."], "values": {"electronic_permittivity": 4.1, "refractive_index": 2.02, "principal_refractive_indices": [1.918, 1.942, 2.201], "birefringence": 0.283, "reflectance_below_the_gap": 0.115, "electronic_polarisability_Å3_per_formula_unit": 11.8, "electronic_permittivity_tensor": [[3.75, 0, -0.28], [0, 3.77, 0], [-0.28, 0, 4.77]], "born_charges_e": [{"site": "W", "mean": 7.39, "tensor": [[5.87, -0.75, -1.48], [-0.65, 6.47, 0.39], [-0.91, 0.71, 9.83]]}, {"site": "Se", "mean": 3.82, "tensor": [[3.74, 0.39, 0.38], [0.92, 3.56, 0.68], [-0.08, 0.61, 4.15]]}, {"site": "O1", "mean": -2.53, "tensor": [[-0.96, 0.27, 0.31], [0.2, -3.66, -1.04], [0.59, -2.36, -2.96]]}, {"site": "O2", "mean": -1.41, "tensor": [[-2.36, -0.18, -0.69], [-0.45, -0.74, -0.2], [-0.7, -0.01, -1.12]]}, {"site": "O3", "mean": -1.94, "tensor": [[-3.49, -0.13, -1.15], [-1.17, -0.88, -0.58], [-1.25, -0.03, -1.44]]}, {"site": "O4", "mean": -2.3, "tensor": [[-1.32, 1.07, 0.74], [0.36, -3.6, -0.86], [0.49, -1.5, -1.99]]}, {"site": "O5", "mean": -3.04, "tensor": [[-1.47, -0.12, 1.9], [-0.07, -1.16, 0.06], [1.86, 0.04, -6.48]]}]}, "structure": {"cell": {"a": 8.623, "b": 6.612, "c": 7.29, "beta": 110}, "sites": [["W", "4a", 0, 0.0064, 0], ["Se", "4a", 0.0294, 0.4428, 0.2886], ["O", "4a", 0.0097, 0.2861, 0.087], ["O", "4a", 0.2076, 0.0254, 0.577], ["O", "4a", 0.229, 0.4341, 0.4119], ["O", "4a", 0.4479, 0.2241, 0.9196], ["O", "4a", 0.4664, 0.4268, 0.2411]], "relaxed_in": "r²SCAN", "starting_structure": "a calculated one from the Alexandria database"}, "ground_state": {"method": "r²SCAN", "program": "dft", "energy_above_hull_meV_per_atom": 45, "magnetic_order": "none"}, "run_times": {"this_property": ["HSE06 single point (14 atoms, 30 k-points): 11 s on 16 vCPUs (AMD EPYC).", "HSE06 DFPT permittivity and Born charges with their ground state (14 atoms, 30 k-points, further k-points of its own for the field's response): 50 s on 16 vCPUs (AMD EPYC).", "Together these used 16 vCPU-minutes."]}}